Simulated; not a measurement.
{"formula": "CuFeBr2Cl2", "space_group": "C2", "property": "magnetic ground state among collinear orders", "method": {"name": "r²SCAN+U+rVV10 (U = 2.5 eV on Fe)", "program": "dft", "known_error": "On oxides and halides with a U in our tests, it told rightly whether a magnet has a net moment or is an antiferromagnet in 158 of 184, missed measured ordered moments by 0.3 μB on average, and gave an order to 10 of 11 that really have none. Its competing phases and elements may have used any of our builds. Put on one zero, their energies agreed within 0.13 meV per atom in nine of ten, but about one magnetic run in fifty ended in another state."}, "notes": ["The moments are spins alone, and a site's is that within a sphere whose radius is about 0.4 of its atom's shortest bond.", "r²SCAN binds monovalent Cu in halides too weakly against divalent Cu and the metal, by 0.3 to 0.5 eV for each Cu atom in our tests against measurement. So it makes the real CuCl, CuBr and CuI unstable, and halides with less Cu too stable.", "In our tests on five chlorides and bromides, the gap in r²SCAN with a U was up to 1.5 eV too narrow."], "caution": "Some of these results are doubtful; see the notes after them.", "values": {"magnetic_order": "antiferromagnetic", "kind_of_order_is_decided_in_this_method": true, "net_moment_μB_per_formula_unit": 0.0, "site_moments_μB": {"Cu": [0.1, -0.1], "Fe": [3.79, -3.79], "Br": [0.12, -0.12], "Cl": [0.12, -0.12]}, "list_of_orders": [{"order": "the ground state's order (spins opposed in all of the Fe–Fe pairs at 5.45 Å, none at 5.47 Å and half at 6.46 Å)", "energy_meV_per_magnetic_atom": -4.0}, {"order": "spins opposed in none of the Fe–Fe pairs at 5.45 Å, all at 5.47 Å and half at 6.46 Å", "energy_meV_per_magnetic_atom": -3.8}, {"order": "spins opposed in none of the Fe–Fe pairs at 5.45 Å, none at 5.47 Å and all at 6.46 Å", "energy_meV_per_magnetic_atom": -2.9}, {"order": "spins opposed in all of the Fe–Fe pairs at 5.45 Å, all at 5.47 Å and none at 6.46 Å", "energy_meV_per_magnetic_atom": -0.8}, {"order": "parallel spins", "energy_meV_per_magnetic_atom": 0}]}, "structure": {"cell": {"a": 7.692, "b": 10.392, "c": 5.445, "beta": 134.68}, "sites": [["Cu", "2a", 0, 0, 0], ["Fe", "2b", 0, 0.2371, 0.5], ["Br", "4c", 0.246, 0.3673, 0.4875], ["Cl", "4c", 0.2398, 0.1177, 0.9798]], "relaxed_in": "r²SCAN+U+rVV10 (U = 2.5 eV on Fe)", "starting_structure": "a calculated one from the Open Quantum Materials Database"}, "ground_state": {"method": "r²SCAN+U+rVV10", "program": "dft", "energy_above_hull_meV_per_atom": 92}, "notes_on_the_results": {"notes": ["By their coarse meshes of k-points, the list's energies can be several meV off.", "Spins are opposed in all of the Fe–Fe pairs at 5.45 Å and in none at 5.47 Å. The spins form alternating (1 1 −1) layers, 4.8 Å apart.", "This is the lowest state found from 11 collinear starts. The list's distances and energies, per Fe, are from rougher runs with fewer k-points, on the structure relaxed from parallel spins. With the full k-points, and relaxed only where that promised a gain, this state lies 3.9 meV per Fe below parallel spins. Relaxing this order promised next to no gain, so its structure is the one to which the parallel start relaxed. The list leaves out further states, from +1.4 up."]}}